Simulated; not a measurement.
{"material": "amorphous Si₈₀Al₂₀ oxide", "family": "silicate glasses and oxynitrides", "design": {"base": "Si", "second": "Al", "second_percent": 20, "third": null, "third_percent": 0, "fourth": null, "fourth_percent": 0, "nitrogen": 0}, "nominal_atomic_percent": {"Al": 6.9, "O": 65.52, "Si": 27.59}, "method": "One cell of this glass, which learned potentials quenched from the melt and DFT then relaxed. One cell's values scatter about the glass's. Springs kept the hot anions from pairing. So fast a quench leaves more disorder than a real glass has, and the composition may really crystallise or unmix. VASP then calculated the cells in r²SCAN+rVV10 at one k-point, without spin. A cell counts as relaxed if no force is over 0.15 eV/Å. A learned potential proposes how the ions follow a strain or a field, and directions in which it slides are pinned. That can leave one cell's modulus a fifth too high. The moduli are Voigt's averages, an upper bound. Neighbours are counted within 1.32 times the cation's usual distance to its three nearest anions, and their means are over the cations. The mean bond length averages each kind of bond's median. The formation energy is from the elements' crystals and molecules, whose runs had their own cutoff and k-meshes, with no correction. The electrons' responses are plain r²SCAN's. The spectrum is of independent electrons on a finer mesh, with the empty bands raised by HSE06's shift. Tauc's line is fitted where α is 30,000 to 200,000 per cm, and no gap is given where it ends well below the cells' lowest transitions. The index is at 633 nm, from ε∞ in a finite field, with that spectrum's dispersion.", "check_against_measurements": {"summary": "Against measurements on dense films and bulk glasses of oxides and oxynitrides, this method's mean error, and its root-mean-square error in a change, were: density 1% low and 5% (45 cases); Young's modulus 18% low and 21% (29 cases); index 1% high and 3% (34 cases); dielectric constant κ 3% low and 37% (76 cases); Tauc gap 13% low and 23% (31 cases, and 1 with no value). Over amorphous materials of all sorts, they were 1% high and 2% for 50 bond lengths, and 1% high and 13% for 53 coordination numbers. No formation energy or thermal conductivity was compared.", "properties": {"density": {"bar": "met", "least_change_taken_as_resolved": "12%"}, "Young's modulus": {"bar": "missed, with an error in a change of 21% (23% among films), against a bar of 11% and 64% for predicting no change", "least_change_taken_as_resolved": "26%"}, "refractive index": {"bar": "missed, with an error in a change of 4.1% among films, against a bar of 3.5% and 19% for predicting no change", "least_change_taken_as_resolved": "7%"}, "dielectric constant κ": {"bar": "missed, with an error in a change of 37% (45% among films), against a bar of 15% and 90% for predicting no change", "least_change_taken_as_resolved": "57%"}, "Tauc gap": {"bar": "missed, with an error in a change of 23%, against a bar of 9% and 39% for predicting no change", "least_change_taken_as_resolved": "26%"}, "mean bond length": {"bar": "missed, with an error in a change of 2.7% among films, against a bar of 2% and 22% for predicting no change", "least_change_taken_as_resolved": "4%"}, "mean coordination number": {"bar": "missed, with an error in a change of 13% (15% among films), against a bar of 10% and 69% for predicting no change", "least_change_taken_as_resolved": "17%"}}}, "atoms_in_the_cell": {"Al": 6, "O": 65, "Si": 28}, "density_g_per_cm3": 2.301, "youngs_modulus_gpa": 70.676, "mean_coordination": 4.059, "mean_bond_length_angstrom": 1.644, "formation_energy_ev_per_atom": -2.993, "static_dielectric_constant": 4.332, "refractive_index": 1.485, "tauc_gap_ev": 6.876, "bulk_modulus_gpa": 42.716, "shear_modulus_gpa": 28.865, "electronic_dielectric_constant": 2.18, "hse06_gap_between_levels_at_gamma_ev": 5.905, "failures": [], "structure_from_the_learned_potential": {"cubic_cell_side_angstrom": 11.314, "positions_angstrom": {"Al": [[7.71, 10.227, 8.679], [6.672, 7.912, 4.304], [3.463, 11.271, 1.371], [1.284, 7.111, 9.624], [0.957, 3.708, 9.266], [4.808, 9.944, 3.803]], "O": [[7.616, 0.679, 3.083], [8.192, 7.665, 3.526], [9.1, 2.115, 4.734], [6.41, 9.806, 9.755], [3.754, 2.768, 7.554], [2.659, 0.941, 5.963], [0.196, 11.158, 8.655], [9.755, 8.277, 1.33], [9.174, 10.38, 5.057], [7.819, 2.38, 10.721], [1.168, 5.714, 4.525], [8.814, 5.898, 1.723], [4.51, 5.4, 9.943], [4.151, 10.189, 5.376], [11.296, 3.351, 4.474], [4.892, 6.407, 1.152], [1.912, 5.269, 9.06], [10.662, 4.221, 8.9], [3.465, 4.375, 0.749], [7.151, 7.788, 1.152], [3.124, 1.954, 1.31], [8.159, 3.425, 1.797], [1.209, 2.276, 7.715], [6.938, 10.665, 0.901], [6.049, 7.051, 5.663], [11.205, 9.256, 6.223], [10.037, 1.907, 7.944], [3.582, 6.614, 4.992], [9.705, 4.089, 6.459], [7.852, 0.641, 8.726], [4.209, 5.936, 7.44], [2.299, 3.568, 5.544], [0.51, 8.525, 8.636], [1.199, 2.725, 10.677], [4.932, 8.893, 0.485], [7.456, 9.675, 7.047], [4.602, 11.272, 0.012], [1.621, 7.346, 6.585], [6.111, 1.906, 1.337], [0.411, 7.189, 11.085], [1.959, 3.788, 2.875], [5.158, 4.614, 5.384], [9.322, 9.59, 8.99], [5.78, 2.193, 9.054], [0.345, 10.414, 3.887], [6.145, 4.274, 0.279], [7.169, 0.625, 5.676], [5.303, 8.268, 3.052], [4.308, 0.221, 7.82], [4.505, 3.545, 3.05], [2.942, 7.466, 9.28], [6.609, 9.671, 4.56], [2.904, 10.212, 2.781], [2.314, 9.902, 7.179], [6.655, 5.101, 3.201], [11.221, 0.511, 6.081], [1.792, 8.278, 4.152], [0.919, 8.854, 1.776], [1.983, 0.146, 0.313], [9.089, 4.649, 3.997], [8.041, 3.361, 8.377], [6.585, 2.756, 4.364], [5.052, 11.288, 2.658], [11.141, 9.706, 10.885], [3.328, 1.728, 9.849]], "Si": [[3.279, 3.422, 2.03], [1.153, 8.806, 7.099], [2.511, 2.402, 6.614], [1.364, 4.122, 4.331], [9.775, 3.557, 4.94], [6.47, 0.464, 1.965], [8.518, 7.476, 1.963], [3.483, 6.01, 8.871], [8.19, 4.777, 2.677], [11.191, 8.467, 0.619], [3.434, 10.929, 6.574], [2.3, 1.615, 11.093], [5.709, 4.03, 4.002], [4.787, 5.124, 0.19], [10.824, 9.824, 9.326], [5.753, 10.17, 11.143], [4.352, 1.654, 8.62], [2.032, 6.976, 5.041], [5.574, 7.819, 1.463], [1.47, 9.49, 3.132], [10.767, 10.485, 5.252], [4.8, 6.095, 5.932], [11.308, 1.048, 7.592], [7.394, 2.072, 9.176], [7.624, 10.379, 5.656], [9.591, 3.47, 7.955], [7.072, 3.008, 0.665], [7.625, 1.552, 4.447]]}}, "structure_relaxed_by_dft": {"cubic_cell_side_angstrom": 11.279, "positions_angstrom": {"Al": [[7.694, 10.184, 8.646], [6.642, 7.895, 4.289], [3.464, 11.239, 1.359], [1.28, 7.089, 9.603], [0.944, 3.709, 9.255], [4.761, 9.912, 3.774]], "O": [[7.604, 0.66, 3.069], [8.161, 7.649, 3.513], [9.074, 2.101, 4.729], [6.402, 9.738, 9.716], [3.761, 2.773, 7.541], [2.657, 0.95, 5.951], [0.22, 11.142, 8.641], [9.707, 8.282, 1.317], [9.143, 10.361, 5.031], [7.839, 2.371, 10.682], [1.13, 5.702, 4.502], [8.796, 5.888, 1.707], [4.524, 5.394, 9.901], [4.143, 10.159, 5.361], [11.272, 3.312, 4.461], [4.844, 6.367, 1.162], [1.906, 5.258, 9.048], [10.622, 4.236, 8.886], [3.462, 4.318, 0.709], [7.107, 7.748, 1.142], [3.097, 1.918, 1.319], [8.156, 3.406, 1.799], [1.207, 2.298, 7.695], [6.922, 10.603, 0.889], [6.021, 7.029, 5.638], [11.166, 9.237, 6.205], [10.005, 1.915, 7.946], [3.557, 6.568, 4.956], [9.687, 4.081, 6.44], [7.812, 0.632, 8.683], [4.179, 5.923, 7.408], [2.308, 3.579, 5.524], [0.511, 8.506, 8.62], [1.161, 2.705, 10.654], [4.892, 8.86, 0.48], [7.44, 9.626, 7.018], [4.601, 11.242, 11.272], [1.606, 7.308, 6.579], [6.111, 1.89, 1.311], [0.397, 7.162, 11.057], [1.951, 3.788, 2.851], [5.144, 4.584, 5.368], [9.307, 9.571, 8.963], [5.757, 2.186, 9.08], [0.351, 10.406, 3.872], [6.154, 4.267, 0.28], [7.128, 0.622, 5.664], [5.271, 8.237, 3.043], [4.302, 0.22, 7.81], [4.494, 3.524, 3.025], [2.936, 7.456, 9.269], [6.577, 9.648, 4.533], [2.915, 10.173, 2.78], [2.306, 9.871, 7.159], [6.637, 5.093, 3.181], [11.186, 0.53, 6.068], [1.786, 8.271, 4.17], [0.921, 8.81, 1.786], [1.979, 0.113, 0.306], [9.072, 4.642, 3.987], [7.998, 3.359, 8.339], [6.567, 2.738, 4.329], [5.038, 11.252, 2.635], [11.116, 9.698, 10.868], [3.293, 1.73, 9.822]], "Si": [[3.266, 3.396, 2.012], [1.145, 8.776, 7.081], [2.516, 2.416, 6.599], [1.359, 4.112, 4.31], [9.755, 3.542, 4.926], [6.462, 0.45, 1.947], [8.485, 7.462, 1.948], [3.479, 6.002, 8.847], [8.177, 4.767, 2.665], [11.154, 8.448, 0.624], [3.427, 10.897, 6.562], [2.263, 1.594, 11.062], [5.692, 4.015, 3.979], [4.782, 5.094, 0.18], [10.809, 9.808, 9.308], [5.732, 10.122, 11.092], [4.338, 1.652, 8.613], [2.011, 6.948, 5.03], [5.53, 7.781, 1.457], [1.47, 9.465, 3.132], [10.735, 10.471, 5.235], [4.778, 6.066, 5.906], [0.0, 1.066, 7.579], [7.374, 2.067, 9.147], [7.593, 10.344, 5.631], [9.556, 3.481, 7.94], [7.079, 2.996, 0.657], [7.604, 1.537, 4.431]]}}, "run_times": ["melt and quench on the learned potential PET-MAD-S 1.6 (with VASP's single points, to correct its pressure), 5 runs (96 to 104 atoms): 5,149 to 7,166 s each on 4 vCPUs (AMD EPYC).", "r²SCAN+rVV10 relaxation in VASP, 6 runs (96 to 104 atoms): 225 to 411 s each on 16 vCPUs (AMD EPYC, Intel Xeon).", "r²SCAN response to a field in VASP, 4 runs (96 to 104 atoms): 1,083 to 2,216 s each on 16 vCPUs (AMD EPYC).", "r²SCAN response to a field in VASP (again, by damped steps, as the Born charges had missed their sum rule), 2 runs (96 to 104 atoms): 1,310 to 2,648 s each on 16 vCPUs (AMD EPYC).", "r²SCAN+rVV10 force constants in VASP, 4 runs (96 to 104 atoms): 459 to 755 s each on 16 vCPUs (AMD EPYC).", "r²SCAN+rVV10 elastic constants in VASP, 6 runs (96 to 104 atoms): 609 to 1,223 s each on 16 vCPUs (AMD EPYC, Intel Xeon).", "HSE06 levels in VASP, 4 runs (96 to 104 atoms): 126 to 217 s each on 16 vCPUs (AMD EPYC).", "r²SCAN optical spectrum in VASP, 4 runs (96 to 104 atoms): 370 to 792 s each on 16 vCPUs (AMD EPYC, Intel Xeon).", "melt and quench on the learned potential PET-MAD-S 1.6 (104 atoms): 3,720 s on 4 vCPUs (Intel Xeon)."]}